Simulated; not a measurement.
{"formula": "Ba3Sb2O6", "space_group": "P-1", "property": "effective masses", "method": {"name": "r²SCAN without spin–orbit coupling or phonons, as the bare bands' conductivity masses, averaged over each edge's carriers at 300 K", "program": "The DFT code and BoltzTraP2 26.3.1", "known_error": "We have no test on bands as narrow as its holes', whose masses depend strongly on the functional, and whose real carriers often hop as small polarons, while in our tests the electrons' masses of 12 semiconductors were 8% off HSE06's."}, "notes": ["A carrier's mass is the harmonic mean over directions.", "The distance to the next band is the least at one k-point, among the states within 0.1 eV of the edge.", "A density-of-states mass gives the effective density of states at 300 K, and can lie under the conductivity mass where a band isn't parabolic.", "Coordinates of k are in the reciprocal axes of the conventional cell.", "The remaining notes are on the crystal's structure and ground state.", "The gap in r²SCAN is typically 20 to 30% too narrow, by our tests."], "caution": "Some of these results are doubtful; see the notes after them.", "structure": {"cell": {"a": 6.166, "b": 9.799, "c": 12.159, "alpha": 105.02, "beta": 90.39, "gamma": 107.98}, "sites": [["Ba", "1a", 0, 0, 0], ["Ba", "2i", 0.1498, 0.2753, 0.7886], ["Ba", "2i", 0.2201, 0.3971, 0.2041], ["Ba", "2i", 0.3893, 0.7895, 0.4392], ["Ba", "2i", 0.4866, 0.966, 0.7996], ["Sb", "2i", 0.0453, 0.0986, 0.3777], ["Sb", "2i", 0.2387, 0.4956, 0.583], ["Sb", "2i", 0.3167, 0.6644, 0.9936], ["O", "2i", 0.0102, 0.5654, 0.3223], ["O", "2i", 0.0276, 0.1108, 0.22], ["O", "2i", 0.0664, 0.7487, 0.012], ["O", "2i", 0.2056, 0.9514, 0.3455], ["O", "2i", 0.2663, 0.0384, 0.6386], ["O", "2i", 0.3776, 0.7082, 0.6556], ["O", "2i", 0.3907, 0.68, 0.1516], ["O", "2i", 0.4353, 0.4184, 0.6584], ["O", "2i", 0.4365, 0.1616, 0.0205]], "relaxed_in": "r²SCAN", "starting_structure": "a measured one from the Crystallography Open Database"}, "values": {"electron_mass_mₑ": 2.7, "electron_masses_by_direction_mₑ": {"at 7° from a": 1.4, "at 18° from the normal to the ac plane": 3.6, "normal to the ab plane": 10}, "electron_density_of_states_mass_mₑ": 4.5, "effective_density_of_conduction_states_at_300_K_per_cm3": 2.4e+20, "conduction_bottom_at": "near k = (0.29, 0.27, 0.03)", "distance_to_the_next_conduction_band_eV": 0.03, "hole_mass_mₑ": 11, "hole_masses_by_direction_mₑ": {"at 18° from the normal to the ac plane": 6.8, "at 14° from [1−11]": 13, "at 22° from a": 17}, "hole_density_of_states_mass_mₑ": 6.5, "effective_density_of_valence_states_at_300_K_per_cm3": 4.1e+20, "valence_top_at": "zone-boundary point k = (0, 0, 0.5)", "distance_to_the_next_valence_band_eV": 0.19}, "ground_state": {"method": "r²SCAN", "program": "dft", "energy_above_hull_meV_per_atom": 0, "magnetic_order": "none"}, "notes_on_the_results": {"notes": ["HSE06 puts the conduction bottom at Γ, so the electrons' masses may differ from these."]}, "run_times": {"this_property": ["r²SCAN single point with band energies, 7 runs (33 atoms, 18 k-points): from 19 s (bands at 27 k-points) to 2.1 min (bands at 320 k-points) on 16 vCPUs (AMD EPYC), summing to 8.2 min.", "BoltzTraP2, band interpolation and Boltzmann transport (33 atoms, 6 bands, 585 irreducible k-points): 32 s on 4 vCPUs (AMD EPYC).", "Together these used 2.2 vCPU-hours."]}}